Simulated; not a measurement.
{"material": "Nb(110) on Sr-ended SrSnO₃(010) (orthorhombic perovskite structure)", "family": "metal films on ceramics with which they would react", "design": {"metal": "Nb(110)", "substrate": "SrSnO3(010):Sr"}, "interface": "Nb(110) on Sr-ended SrSnO₃(010) (orthorhombic perovskite structure)", "metal_structure": "bcc", "model": "A clean film on a clean face, at 0 K. It is strained to a common cell with at least six of its atoms to a layer, and never to a smaller one or a multiple of that, even where the two lattices match, so it usually meets the face at many different sites. The work of adhesion is the work to part them, or twice the metal's surface energy if that is less. The contact angle follows from it by the Young–Dupré equation.", "method": "r²SCAN+rVV10 with PAW at 450 eV, in the DFT code. The learned potential PET-MAD searched for the face's reconstruction and the film's placing, and DFT relaxed the lowest that it found, with the ceramic's lower half held and the film's outer layers rigid. There is no dipole correction. Each material's crystal and surface energy, and an insulator's band edges, were calculated once beforehand, and aren't among this design's timed runs.", "check_against_measurements": {"summary": "This method failed its check. On 45 pairs that would react, changes in the work of adhesion were 1.3 J/m² from those of liquid drops, mostly read at second hand, where 0.45 was allowed and predicting none gives 0.94. Under half of the large changes had the right sign. The drops' works were divided by 0.78, for temperature. A real drop lies on the products of its reaction, while this film lies on the unreacted crystal. The angle was not scored, and the height and any barrier are unchecked.", "properties": {}}, "warnings": ["This face's ending names its highest atoms, or an ionic crystal's highest cation, which needn't make up its whole outer plane.", "A barrier below about 1 eV may be no barrier at all, since r²SCAN's Fermi level stops near its own conduction edge, which lies up to 0.8 eV below HSE06's."], "caution": "Some of these results are doubtful; see the notes after them.", "work_of_adhesion_J_per_m2": 1.25, "work_to_part_J_per_m2": 1.25, "work_to_part_before_sides_relax_J_per_m2": 2.51, "work_to_part_by_PET_MAD_J_per_m2": 1.17, "given_back_as_sides_relax_J_per_m2": {"film": 0.82, "ceramic": 0.44}, "contact_angle_degrees": 120, "metal_surface_energy_J_per_m2": 2.48, "ceramic_surface_energy_mean_of_both_faces_J_per_m2": 1.5, "first_layer_above_highest_ceramic_atom_angstrom": 2.45, "first_layer_to_nearest_ceramic_atom": {"Nb–Sr": {"least_angstrom": 3.17, "mean_angstrom": 3.33, "film_atoms": 9, "film_atoms_near_the_least": 8, "near_means_within_angstrom": 0.35}, "Nb–O": {"least_angstrom": 2.08, "mean_angstrom": 3.0, "film_atoms": 9, "film_atoms_near_the_least": 4, "near_means_within_angstrom": 0.35}, "Nb–Sn": {"least_angstrom": 4.22, "mean_angstrom": 4.86, "film_atoms": 9, "film_atoms_near_the_least": 4, "near_means_within_angstrom": 0.35}}, "in_the_top_angstrom_of_a_cell_of_the_bare_face": "2 O and 2 Sr", "area_angstrom2": 65.2, "film_principal_strains": [0.0001, -0.0572], "angle_as_laid_between_film_shortest_in_plane_bond_and_face_shortest_repeat_degrees": 26.5, "k_mesh": [3, 3, 1], "electron_barrier_with_HSE06_edges_eV": -0.36, "ceramic_HSE06_gap_on_its_mesh_eV": 3.64, "barrier_range_over_the_middle_atoms_eV": 1.07, "barrier_definition": "The bulk's HSE06 conduction edge, lined up on the electrostatic potential at the slab's middle atoms, less the slab's r²SCAN+rVV10 Fermi level. The range is the span of those atoms' line-ups. That span is between single sites of a thin, relaxed slab, and isn't the mean's error. In 173 test designs the innermost atoms alone moved the mean by at most about 0.25 eV.", "bulk_HSE06_and_r2SCAN_edges_seconds_on_16_CPUs": 79, "crystals": ["SrSnO₃ is indexed in Pnma, with a = 5.713 Å, b = 8.066 Å, c = 5.703 Å, as DFT relaxed it. It started from the Crystallography Open Database's entry 9014162, which PET-MAD relaxed first."], "structure_relaxed_by_PET_MAD": {"cell_angstrom": [[5.703, 5.713, 0.0], [-5.703, 5.713, 0.0], [0.0, 0.0, 35.284]], "elements": ["Sr", "Sr", "Sr", "Sr", "O", "O", "O", "O", "O", "O", "O", "O", "Sn", "Sn", "Sn", "Sn", "O", "O", "O", "O", "Sr", "Sr", "Sr", "Sr", "O", "O", "O", "O", "O", "O", "O", "O", "Sn", "Sn", "Sn", "Sn", "O", "O", "O", "O", "Sr", "Sr", "Sr", "Sr", "O", "O", "O", "O", "O", "O", "O", "O", "Sn", "Sn", "Sn", "Sn", "O", "O", "O", "O", "Sr", "Sr", "Sr", "Sr", "O", "O", "O", "O", "O", "O", "O", "O", "Sn", "Sn", "Sn", "Sn", "O", "O", "O", "O", "Nb", "Nb", "Nb", "Nb", "Nb", "Nb", "Nb", "Nb", "Nb", "Nb", "Nb", "Nb", "Nb", "Nb", "Nb", "Nb", "Nb", "Nb", "Nb", "Nb", "Nb", "Nb", "Nb", "Nb", "Nb", "Nb", "Nb", "Nb", "Nb", "Nb", "Nb", "Nb", "Nb", "Nb", "Nb", "Nb"], "positions_angstrom": [[-2.78, 5.789, 19.768], [2.823, 5.651, 19.559], [0.022, 8.639, 19.554], [-0.065, 2.789, 19.761], [-2.647, 2.416, 20.044], [-2.441, 8.63, 20.007], [5.293, 5.673, 20.008], [-0.194, 6.174, 20.045], [1.438, 7.141, 17.884], [-4.266, 7.141, 18.296], [1.49, 10.045, 18.225], [1.352, 4.242, 18.221], [2.87, 8.57, 17.905], [-2.879, 8.574, 17.867], [0.031, 11.443, 17.869], [-0.014, 5.738, 17.9], [-1.426, 4.3, 18.122], [4.266, 4.305, 17.646], [-1.366, 1.468, 17.637], [-1.451, 7.146, 17.636], [2.828, 5.806, 15.77], [-2.813, 5.799, 15.747], [-0.04, 2.94, 15.772], [0.037, 8.675, 15.76], [2.63, 8.717, 15.888], [2.448, 2.81, 15.876], [-5.309, 5.67, 15.876], [0.23, 5.513, 15.888], [-1.269, 1.57, 14.138], [-1.253, 7.3, 14.155], [-1.606, 4.455, 14.048], [4.114, 4.433, 14.16], [-0.008, -0.015, 13.795], [-0.017, 5.692, 13.792], [-2.834, 2.855, 13.791], [2.861, 2.842, 13.797], [1.218, 9.776, 13.604], [1.244, 4.088, 13.59], [1.618, 6.938, 13.719], [-4.079, 6.93, 13.603], [-2.883, 5.56, 11.784], [2.82, 5.56, 11.784], [0.031, 8.416, 11.784], [0.031, 2.703, 11.784], [-2.467, 2.931, 11.784], [-2.467, 8.644, 11.784], [5.319, 5.788, 11.784], [-0.384, 5.788, 11.784], [1.616, 6.95, 10.038], [-4.088, 6.95, 10.038], [1.234, 9.806, 10.038], [1.234, 4.093, 10.038], [2.856, 8.566, 9.778], [-2.848, 8.566, 9.778], [5.698, 5.71, 9.778], [-0.005, 5.71, 9.778], [-1.613, 4.468, 9.465], [4.09, 4.468, 9.465], [-1.24, 1.611, 9.466], [-1.24, 7.324, 9.466], [2.893, 5.846, 7.699], [-2.81, 5.846, 7.699], [-0.042, 2.99, 7.7], [-0.042, 8.704, 7.7], [2.49, 8.514, 7.757], [2.49, 2.801, 7.757], [-5.343, 5.659, 7.757], [0.36, 5.659, 7.757], [-1.3, 1.556, 5.961], [-1.3, 7.27, 5.961], [-1.552, 4.413, 5.962], [4.151, 4.413, 5.962], [-5.652, 5.733, 5.772], [0.051, 5.733, 5.772], [2.801, 8.59, 5.772], [2.801, 2.876, 5.772], [1.2, 9.793, 5.502], [1.2, 4.08, 5.502], [1.652, 6.936, 5.5], [-4.052, 6.936, 5.5], [4.281, 10.002, 22.872], [3.069, 7.708, 22.094], [7.577, 10.758, 22.772], [2.32, 11.894, 22.888], [0.998, 9.245, 22.77], [5.505, 12.298, 22.095], [6.247, 8.114, 22.884], [-0.631, 11.319, 22.044], [3.496, 14.404, 22.043], [5.9, 10.344, 25.065], [4.595, 7.773, 25.009], [3.39, 5.278, 24.925], [3.982, 12.23, 25.012], [2.677, 9.659, 25.064], [1.436, 7.144, 24.921], [2.111, 14.157, 25.049], [0.761, 11.558, 25.046], [-0.521, 9.014, 24.917], [4.289, 10.004, 27.453], [3.021, 7.465, 27.453], [7.457, 10.639, 27.453], [2.388, 11.908, 27.453], [1.12, 9.369, 27.453], [5.556, 12.543, 27.453], [6.19, 8.1, 27.453], [-0.781, 11.274, 27.453], [3.655, 14.448, 27.453], [5.873, 10.322, 29.784], [4.606, 7.782, 29.784], [3.338, 5.243, 29.784], [3.972, 12.226, 29.784], [2.705, 9.687, 29.784], [1.437, 7.148, 29.784], [2.071, 14.13, 29.784], [0.804, 11.591, 29.784], [-0.464, 9.052, 29.784]]}, "structure_relaxed_by_DFT": {"cell_angstrom": [[5.703, 5.713, 0.0], [-5.703, 5.713, 0.0], [0.0, 0.0, 35.284]], "elements": ["Sr", "Sr", "Sr", "Sr", "O", "O", "O", "O", "O", "O", "O", "O", "Sn", "Sn", "Sn", "Sn", "O", "O", "O", "O", "Sr", "Sr", "Sr", "Sr", "O", "O", "O", "O", "O", "O", "O", "O", "Sn", "Sn", "Sn", "Sn", "O", "O", "O", "O", "Sr", "Sr", "Sr", "Sr", "O", "O", "O", "O", "O", "O", "O", "O", "Sn", "Sn", "Sn", "Sn", "O", "O", "O", "O", "Sr", "Sr", "Sr", "Sr", "O", "O", "O", "O", "O", "O", "O", "O", "Sn", "Sn", "Sn", "Sn", "O", "O", "O", "O", "Nb", "Nb", "Nb", "Nb", "Nb", "Nb", "Nb", "Nb", "Nb", "Nb", "Nb", "Nb", "Nb", "Nb", "Nb", "Nb", "Nb", "Nb", "Nb", "Nb", "Nb", "Nb", "Nb", "Nb", "Nb", "Nb", "Nb", "Nb", "Nb", "Nb", "Nb", "Nb", "Nb", "Nb", "Nb", "Nb"], "positions_angstrom": [[-2.766, 5.809, 19.738], [2.813, 5.649, 19.559], [0.034, 8.656, 19.553], [-0.075, 2.783, 19.73], [-2.627, 2.414, 20.01], [-2.428, 8.639, 19.97], [5.284, 5.686, 19.967], [-0.204, 6.188, 20.01], [1.454, 7.142, 17.86], [-4.255, 7.145, 18.249], [1.485, 10.047, 18.189], [1.348, 4.247, 18.186], [2.873, 8.573, 17.913], [-2.868, 8.589, 17.866], [0.024, 11.453, 17.87], [-0.008, 5.759, 17.907], [-1.433, 4.322, 18.049], [4.254, 4.332, 17.604], [-1.356, 1.489, 17.572], [-1.425, 7.181, 17.577], [2.841, 5.826, 15.798], [-2.805, 5.804, 15.789], [-0.042, 2.961, 15.816], [0.032, 8.682, 15.793], [2.624, 8.716, 15.873], [2.45, 2.815, 15.86], [-5.304, 5.658, 15.86], [0.243, 5.534, 15.874], [-1.235, 1.606, 14.12], [-1.223, 7.331, 14.131], [-1.632, 4.49, 14.032], [4.089, 4.465, 14.134], [-0.0, -0.012, 13.808], [-0.01, 5.696, 13.804], [-2.834, 2.861, 13.803], [2.858, 2.847, 13.811], [1.202, 9.762, 13.574], [1.223, 4.071, 13.561], [1.647, 6.919, 13.676], [-4.058, 6.915, 13.578], [-2.883, 5.56, 11.784], [2.82, 5.56, 11.784], [0.031, 8.416, 11.784], [0.031, 2.703, 11.784], [-2.467, 2.931, 11.784], [-2.467, 8.644, 11.784], [5.319, 5.788, 11.784], [-0.384, 5.788, 11.784], [1.616, 6.95, 10.038], [-4.088, 6.95, 10.038], [1.234, 9.806, 10.038], [1.234, 4.093, 10.038], [2.856, 8.566, 9.778], [-2.848, 8.566, 9.778], [5.698, 5.71, 9.778], [-0.005, 5.71, 9.778], [-1.613, 4.468, 9.465], [4.09, 4.468, 9.465], [-1.24, 1.611, 9.466], [-1.24, 7.324, 9.466], [2.893, 5.846, 7.699], [-2.81, 5.846, 7.699], [-0.042, 2.99, 7.7], [-0.042, 8.704, 7.7], [2.49, 8.514, 7.757], [2.49, 2.801, 7.757], [-5.343, 5.659, 7.757], [0.36, 5.659, 7.757], [-1.3, 1.556, 5.961], [-1.3, 7.27, 5.961], [-1.552, 4.413, 5.962], [4.151, 4.413, 5.962], [-5.652, 5.733, 5.772], [0.051, 5.733, 5.772], [2.801, 8.59, 5.772], [2.801, 2.876, 5.772], [1.2, 9.793, 5.502], [1.2, 4.08, 5.502], [1.652, 6.936, 5.5], [-4.052, 6.936, 5.5], [4.289, 10.01, 22.82], [3.057, 7.692, 22.095], [7.581, 10.728, 22.724], [2.334, 11.897, 22.831], [0.991, 9.293, 22.721], [5.516, 12.33, 22.093], [6.241, 8.118, 22.83], [-0.636, 11.333, 22.032], [3.501, 14.406, 22.034], [5.897, 10.357, 25.025], [4.607, 7.779, 24.983], [3.38, 5.268, 24.888], [3.966, 12.232, 24.985], [2.676, 9.654, 25.024], [1.435, 7.15, 24.873], [2.101, 14.179, 24.989], [0.768, 11.545, 24.988], [-0.51, 9.029, 24.888], [4.286, 10.003, 27.39], [3.019, 7.464, 27.39], [7.455, 10.638, 27.39], [2.385, 11.908, 27.39], [1.118, 9.368, 27.39], [5.554, 12.542, 27.39], [6.187, 8.099, 27.39], [-0.783, 11.273, 27.39], [3.652, 14.447, 27.39], [5.87, 10.32, 29.72], [4.603, 7.781, 29.72], [3.336, 5.242, 29.72], [3.969, 12.225, 29.72], [2.702, 9.686, 29.72], [1.435, 7.146, 29.72], [2.068, 14.129, 29.72], [0.801, 11.59, 29.72], [-0.466, 9.051, 29.72]]}, "notes_on_the_results": {"known_limit": "The work to part is the strained film's, while the metal's surface energy is the unstrained one. The contact angle, the cap on the work of adhesion and any interface energy therefore mix the two, and may be biased where the strain changes the film's area by over 5%, as it does in this cell. The size of that bias wasn't calculated. The size of a negative barrier is unsure. Such a value says only that this method finds no barrier, with r²SCAN+rVV10's Fermi level above even HSE06's bulk conduction edge. On this face the value doesn't converge with the slab's thickness, as the ceramic's edge slopes right through the slab, perhaps because the film charges its tin-ended far face. ", "warnings": ["By PET-MAD's energies of known phases, these two would react, by 0.53 eV an atom. This is their contact before any new phase has grown."]}, "run_times": ["search of a film's placings with PET-MAD (116 atoms): 129 s on 16 vCPUs (AMD EPYC).", "r²SCAN+rVV10 relaxation of a slab, 5 runs (36 to 116 atoms): 40 to 578 s each on 16 vCPUs (AMD EPYC, Intel Xeon).", "r²SCAN+rVV10 levels of a slab (116 atoms): 122 s on 16 vCPUs (Intel Xeon)."]}